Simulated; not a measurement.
{"formula": "BaAu4In2Ga", "space_group": "R-3m", "property": "Bader charges", "method": {"name": "r²SCAN, with Bader's analysis of the density", "program": "our DFT code", "known_error": "In our tests on over 100 crystals, our DFT code's and VASP's mean charges of an element differed by 0.01 e in the median, and by about 0.3 e at most, in perchlorates, where our DFT code's match a calculation with all the electrons."}, "notes": ["Sites are numbered by element in the order of the structure's list, and are given only where an element's atoms differ by 0.05 e or more.", "A Bader charge is not an oxidation state: in a salt it's usually smaller, and in an alloy it also counts how the atoms share the space.", "Our own script averages the atoms' charges, and gives any maximum of the density on a bond between two like atoms of a non-metal or metalloid to those atoms.", "Electrons between the atoms, as in an electride, count as an atom's unless the density has a maximum there.", "The values leave out spin–orbit coupling."], "structure": {"cell": {"a": 4.65, "c": 29.829}, "sites": [["Ba", "3a", 0, 0, 0], ["Au", "6c", 0, 0, 0.1445], ["Au", "6c", 0, 0, 0.4068], ["In", "6c", 0, 0, 0.2434], ["Ga", "3b", 0, 0, 0.5]], "relaxed_in": "r²SCAN", "starting_structure": "a calculated one from the Alexandria database"}, "values": {"mean_charges_e": {"Ba": 1.33, "Au": -0.78, "In": 0.58, "Ga": 0.64}, "charges_of_unlike_sites_e": {"Au1": -0.56, "Au2": -1.0}, "mean_basin_volumes_Å3": {"Ba": 28.0, "Au": 25.7, "In": 21.0, "Ga": 13.3}}, "ground_state": {"method": "r²SCAN", "program": "our DFT code", "energy_above_hull_meV_per_atom": 125, "magnetic_order": "none"}, "run_times": {"this_property": ["Our DFT code, r²SCAN single point with Bader charges (8 atoms, 578 k-points): 43 s on 4 vCPUs (Intel Xeon)."]}}